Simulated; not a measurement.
{"step": "AlH3F* + RuF4* → RuHF4* + AlH2F*", "face": "RuAl(110)", "about": "Part of a network of reactions for the thermal atomic layer deposition of RuAl on itself. The slab was cut from the crystal at rev-vdW-DF2's lattice (a = 2.993 Å), and is 6.3 Å thick, with its lowest 50% of atoms held and Al and Ru outermost. In rev-vdW-DF2 its surface energy is 42% above that of the lowest face that was tried, (100), at chemical potentials midway between those of the film's equilibria with its two neighbouring solids. In rev-vdW-DF2's tests of this slab with Cl, CO and an adatom, a finer k-mesh than the energies' moved an energy of adsorption by up to 0.007 eV (0.4%), a wider cell (where the site was the same) by 0.01 eV (0.6%), and more held layers by 0.05 eV (2.7%), where the percentages are of those energies' mean size. The clean slab has no moment in rev-vdW-DF2, but r²SCAN+rVV10 has a magnetic state that is 1 meV an atom lower, which isn't used.", "method": "Plane-wave PAW DFT in our DFT code. rev-vdW-DF2 made the structures and vibrations, from starts that learned potentials proposed, and r²SCAN+rVV10, optB88-vdW and RPBE are single points on those structures. optB88-vdW is close kin to rev-vdW-DF2, so their agreement shows little, and RPBE has no dispersion, so it binds large fragments too weakly. A star marks what is adsorbed. Each fragment is alone in its cell on a clean face, where a film that grows is crowded and rough. Energies are electronic, with no zero-point energy unless they say so. The slab is Al32Ru32, with its lowest 32 atoms held, in a cell of 1.01 nm² by 22.5 Å, with a dipole correction. Its k-mesh is 2×2 shifted for structures and 3×3 for energies, which are extrapolated from a Gaussian smearing of 0.2 eV. Each energy had a search for lower electronic states. rev-vdW-DF2's also tested for a magnet, and the other methods have spin only where it found one. Wavenumbers are with the slab held still, so by the reduced mass the stretch of a bond to one of its atoms is too low, by up to about half where that atom is much the lighter. Reactants and products are each at their lowest found, and apart, from runs that aren't among those timed here. Atoms count as bonded within 1.22 times the sum of their covalent radii plus 0.1 Å, and hollows of different stacking aren't told apart.", "search": "The learned potential PET-MAD began 36 scans and 80 guesses with the bonds half made, and refined the lowest, which it also tried at 24 other places. Another learned potential climbed from 32 copies of the lowest tops. DFT tried 1 of the lowest paths, and a lower one may exist. Moves between sites and conformers are taken to be faster than the step. One calculator jumped between all these structures, which is the likely cause of any warning on its trajectory's energy.", "known_errors": ["Against 15 barriers of small molecules on Ru, Rh, Ir and NiAl, derived from measurements (three are those of functionals that match molecular beams, one of them RPBE), the mean absolute error was 0.41 eV (46% of the mean size) in rev-vdW-DF2, 0.50 (55%) in r²SCAN+rVV10, 0.35 (39%) in optB88-vdW and 0.16 (18%) in RPBE. On average rev-vdW-DF2 put the 7 from the gas 0.56 eV (77%) too low, the 5 splittings on the surface 0.29 eV (31%) too low and the 3 recombinations 0.28 eV (22%) too high. In rev-vdW-DF2, 29 differences between them of over 0.2 eV (0.87 on average) were 58% off, and 86% had the right sign. So rev-vdW-DF2 missed our pass mark (0.2 eV and 25%, with differences under 50% off and 85% right in sign). RPBE met it. Trends between faces are barely tested. No measured case had a halogen, a precursor or a large ligand, or was on Mo or a silicide.", "In all 26 whole reactions that were checked against tabulated enthalpies (of metal halides, carbonyls and RuO₄), all four methods put the way from the gaseous precursor to the film too far uphill, by a mean 1.6 to 1.9 eV a molecule (47% to 57% of the mean size). Their spread doesn't show this error, and how it's shared among the steps is unknown.", "A random 162 steps were searched again on PET-MAD alone, about three times as hard and from another seed. In rev-vdW-DF2 its top was over 0.1 eV lower (about 14% of a typical barrier) in 24, and that much higher in 11. Only 10 of the lower ones were converged saddles that lead to the products, and those were at most 0.5 eV lower.", "As a test of the program alone, VASP made r²SCAN+rVV10 single points on the same structures for 1099 steps of smaller fragments without spin. Its barriers differed from our DFT code's by a mean 0.004 eV (0.6% of their mean size), and by at most 0.03."], "outcome": "On the lowest proposed path DFT couldn't converge this step's saddle, so the barrier is only an estimate, which may be too high or too low. The top is no stationary point: DFT relaxed it with its reacting coordinates held where PET-MAD's path was highest, and with springs on any other bond within the adsorbate that was about to part. ", "reaction_energy_eV": {"rev-vdW-DF2": -0.23, "r²SCAN+rVV10": -0.39, "optB88-vdW": 0.02, "RPBE": -0.51, "range": "0.53 eV, 184% of their mean size (0.41 eV without RPBE)", "signs": "too near zero to tell"}, "in_rev-vdW-DF2": {"apart": {"AlH3F*": "Al to 2 Al and 2 Ru; F to 1 Al; H to 1 Ru (×2)", "RuF4*": "Ru to 4 Al and 1 Ru; F to 1 Al (×4)", "AlH2F*": "Al to 2 Al and 2 Ru; H to 1 Ru (×2)", "RuHF4*": "Ru to 2 Al and 2 Ru; F to 1 Al (×2); F to 1 Ru; H to 1 Ru"}, "at_the_top": {"bonds_to_the_slab_Å": {"Al1–Ru(s)": [2.6, 2.64], "Al1–Al(s)": [2.89], "H3–Ru(s)": [1.69], "H4–Ru(s)": [1.81, 1.98], "H4–Al(s)": [1.82], "H5–Ru(s)": [1.67], "Ru6–Al(s)": [2.38, 2.71], "Ru6–Ru(s)": [2.57], "F7–Ru(s)": [2.26], "F8–Al(s)": [1.84], "F9–Ru(s)": [2.11]}, "own_bonds_Å": {"Al1–F2": 1.67, "Al1–H3": 1.89, "Al1–H4": 1.86, "Al1–H5": 1.9, "Al1–Ru6": 3.15, "Ru6–F7": 2.04, "Ru6–F8": 2.09, "Ru6–F9": 2.04, "Al1–F10": 1.73, "Ru6–F10": 2.27}, "bader_charge_e": -2.04, "bader_charges_e": {"Al1": 2.4, "F2": -0.87, "Ru6": 0.56, "F7": -0.65, "F8": -0.79, "F9": -0.59, "F10": -0.82}, "work_function_eV": {"clean": 4.91, "with_it": 5.88}, "d_band_centre_of_the_bonded_atoms_when_clean_eV": -0.83, "largest_move_of_a_slab_atom_Å": 0.29, "wavenumbers_cm-1": "369i 66 77 83 98 114 130 167 177 189 201 211 230 247 276 314 323 365 410 425 435 441 622 794 830 852 962 1457 1672 1739", "structure_Å": "Al1 0.00 0.00 2.26; F2 1.16 -0.92 3.02; H3 -1.31 -1.29 1.80; H4 -1.01 0.82 0.92; H5 1.16 1.38 1.67; Ru6 -1.92 2.48 1.89; F7 -3.60 1.33 1.98; F8 -0.37 3.88 2.07; F9 -3.15 4.07 2.23; F10 -0.92 1.01 3.32; Al(s) 1.38 -1.03 -0.06; Ru(s) -1.24 -0.98 0.14; Ru(s) 0.50 1.41 0.14; Al(s) -2.19 1.52 -0.28; Al(s) -0.28 3.86 0.23; Ru(s) -2.95 4.04 0.13; Ru(s) -4.74 1.50 0.04"}}, "notes": ["Past the top further bonds part, to give RuHF3* + AlHF2* + H*, so the path doesn't end at the equation's products, and any backward rate follows only from detailed balance."], "notes_on_the_results": {"doubts": ["RuF4* has a moment, but r²SCAN+rVV10 would make the whole slab a magnet. So that method ran without spin, and its energy includes rev-vdW-DF2's change with spin, of -0.00 eV."]}, "run_times": ["a search for a fragment's poses with the learned potential PET-MAD (69 atoms): 303 s on 16 vCPUs (Intel Xeon).", "a search for a step's saddles with the learned potential PET-MAD (74 atoms): 3,220 s on 16 vCPUs (Intel Xeon).", "rev-vdW-DF2 search for a saddle and its ends in our DFT code, with the learned potential PET-MAD choosing the steps (74 atoms): 3,034 s on 16 vCPUs (Intel Xeon).", "rev-vdW-DF2 relaxation of a slab in our DFT code (64 atoms): 22 s on 16 vCPUs (AMD EPYC).", "rev-vdW-DF2 single point on a slab in our DFT code, with a search for lower electronic states, 3 runs (64 to 74 atoms): 40 to 566 s each on 16 vCPUs (AMD EPYC, Intel Xeon).", "r²SCAN+rVV10 single point on a slab in our DFT code, with a search for lower electronic states, 2 runs (64 to 74 atoms): 60 to 92 s each on 16 vCPUs (AMD EPYC).", "optB88-vdW single point on a slab in our DFT code, with a search for lower electronic states, 2 runs (64 to 74 atoms): 32 to 61 s each on 16 vCPUs (AMD EPYC, Intel Xeon).", "RPBE single point on a slab in our DFT code, with a search for lower electronic states, 2 runs (64 to 74 atoms): 22 to 24 s each on 16 vCPUs (AMD EPYC, Intel Xeon).", "searches for saddles and their ends with a learned potential, and not DFT (74 atoms): 43 s on one shared H100.", "rev-vdW-DF2 force constants of an adsorbate by finite differences in our DFT code, 2 runs (74 atoms): 342 to 807 s each on 16 vCPUs (AMD EPYC, Intel Xeon)."]}